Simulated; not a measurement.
{"property": "XPS core-level shifts at a defect", "host": "monoclinic ZrO₂", "formula": "ZrO2", "space_group": "P2_1/c", "defect": "an interstitial H next to an interstitial O", "symbol": "H_i–O_i(+1)", "charge": 1, "series": ["Core-level shifts of the host's atoms around an interstitial guest next to an interstitial O in monoclinic ZrO₂"], "method": "Every value is calculated by DFT, and not measured, in the plane-wave PAW program VASP 6.6.1. The cell has 144 sites, on a lattice from r²SCAN in our DFT code, with one mean-value k-point, a cutoff of 410 eV and the PAW files H, O and Zr_sv. The start is the lowest state of this charge in an earlier search of many sites, shapes and spins, in r²SCAN and HSE06. Its relaxation is in the meta-GGA r²SCAN, as a closed shell. That state's bonds, charges and core levels are used to choose at most three atoms, within 5.5 Å of the defect. On that structure, r²SCAN, the screened hybrid HSE06 and the GGA PBEsol give each one's binding energy as the difference of two total energies (ΔSCF), without and with a whole core hole. Its electron leaves the cell, the valence electrons relax, and the atoms and the other core electrons are held. The hole has no spin, and there is no spin–orbit coupling. Such an energy holds a constant of the PAW file, so only its shift is given, from a reference in the same supercell. Our own code aligns each cell with the perfect one by its far atoms' core levels, and takes out the potential of a charged defect's images, as Kumagai and Oba's point charges (Phys. Rev. B 89, 195205) in the crystal's calculated static permittivity. Bader charges are from critic2, with the smooth valence density summed in the whole density's basins, so they can differ from all-electron ones. The warm-ups start from neutral atoms' density, which in a charged cell draws a harmless warning from VASP's mixer (BRMIX).", "definitions": "A positive shift is to a higher binding energy. It's that between two peaks of one sample, with one Fermi level, in the limit of few defects. A defect that moves the Fermi level also moves all the peaks together, which isn't counted. A charged defect's own potential is counted, with no screening by free carriers or by a nearby defect of the other sign. The initial-state part is from the Kohn–Sham core level in the ground state, and the screening part is the rest, which is negative where the electrons screen the hole better than at the reference. The final state is the one that an SCF with a closed shell reached, and there are no satellites, widths or intensities. Few atoms lie beside a dilute defect, so a shift doesn't show that its peak could be seen. A small v is a vacancy.", "lab_check": "This method missed its lab check, whose mark was a mean miss of 25%. On 36 shifts of a host's atom with one or two known bonds changed, r²SCAN's mean miss was 0.63 eV, or 56% of the measured shifts' mean size (59% in HSE06 and 52% in PBEsol). Of the 34 that were measured at 0.3 eV or more, it gave 33 the right sign and 1 almost no shift, but it gave the smaller shift of Si–H in silicon the wrong sign. All are lines of O, C, Si, Ge or As, so no metal's line was checked, and none was measured at a lone defect in a bulk crystal. They are of the same bond at a surface, at an interface or in a film, where its strain, screening and charge differ. Our shift was too large in 13 of the 14 where our defect was charged (mostly O–H), and too small in 15 of the 22 where it was neutral. On 6 shifts between two forms of a guest, mostly in heavily doped or implanted samples, r²SCAN's mean miss was 2.55 eV (89%), with every sign right. Most of that miss is from two shifts in SiO₂ between forms of opposite charge, which it made about 2.5 times too large.", "known_error": "In our tests in r²SCAN, a cell about twice as large moved 35 shifts at 16 charged defects by a mean 0.02 eV (1.5% of their mean size) and at most 0.08, and 12 shifts at 6 neutral ones by a mean 0.04 eV (6%) and at most 0.15, at a deep defect in silicon. A cutoff of 600 eV with harder PAW files for the light elements moved 20 shifts by a mean 0.01 eV (0.7%). Like atoms' core levels in the perfect cells differ by up to 0.04 eV, and mostly by under 0.01, so a shift of under 0.1 eV means little. Searching 61 defects again, with three times the random moves, found a lower state at 7 of their 183 stable charges (4%).", "notes": ["H has no core level."], "lines": [{"line": "Zr 3d", "atom": "Zr7", "which": "the Zr whose bonds the defect changes most, or one of several such, which is on or near a site of its own, 2.2 Å from the nearest part of the defect", "neighbours_in_r²SCAN": "8 O at 2.08 to 2.29 Å", "Bader_charge_in_r²SCAN_e": 2.67, "against": "the line of Zr in the perfect crystal", "shift_eV": {"r²SCAN": 0.39, "HSE06": 0.41, "PBEsol": 0.36}, "agreement_between_methods": "The three methods agree on the sign. They span 0.05 eV, or 13% of their mean size.", "parts_in_r²SCAN_eV": {"initial_state": 0.42, "screening": -0.03}, "alignment_and_images_included_in_r²SCAN_eV": 0.21, "reference_sites_in_r²SCAN": [{"neighbours": "7 O at 2.05 to 2.27 Å", "Bader_charge_e": 2.66}]}, {"line": "O 1s", "atom": "O3", "which": "an O that is bonded to H, and is on or near a site of its own, 1.0 Å from the nearest part of the defect", "neighbours_in_r²SCAN": "1 H at 0.98 Å, 3 Zr at 2.20 to 2.31 Å and 2 O at 2.54 to 2.57 Å", "Bader_charge_in_r²SCAN_e": -1.35, "against": "the line of O on the same kind of site in the perfect crystal", "shift_eV": {"r²SCAN": 2.25, "HSE06": 2.31, "PBEsol": 2.08}, "shift_from_the_mean_line_of_all_its_sites_eV": {"r²SCAN": 2.03, "HSE06": 2.06, "PBEsol": 1.85}, "agreement_between_methods": "The three methods agree on the sign. They span 0.23 eV, or 10% of their mean size.", "parts_in_r²SCAN_eV": {"initial_state": 1.51, "screening": 0.74}, "alignment_and_images_included_in_r²SCAN_eV": 0.22, "reference_sites_in_r²SCAN": [{"share": 0.5, "neighbours": "4 Zr at 2.15 to 2.27 Å", "Bader_charge_e": -1.36, "shift_from_the_mean_eV": 0.22}, {"is_this_atom's": true, "share": 0.5, "neighbours": "3 Zr at 2.05 to 2.16 Å", "Bader_charge_e": -1.3, "shift_from_the_mean_eV": -0.22}]}, {"line": "O 1s", "atom": "O4", "which": "of the O at and around the defect, the one with the largest initial-state shift, which is bonded to the defect's own O", "neighbours_in_r²SCAN": "1 O at 1.49 Å and 3 Zr at 2.21 to 2.23 Å", "Bader_charge_in_r²SCAN_e": -0.72, "against": "the line of O on the same kind of site in the perfect crystal", "shift_eV": {"r²SCAN": 2.86, "HSE06": 3.01, "PBEsol": 2.76}, "shift_from_the_mean_line_of_all_its_sites_eV": {"r²SCAN": 2.63, "HSE06": 2.77, "PBEsol": 2.54}, "agreement_between_methods": "The three methods agree on the sign. They span 0.25 eV, or 9% of their mean size.", "parts_in_r²SCAN_eV": {"initial_state": 2.69, "screening": 0.17}, "alignment_and_images_included_in_r²SCAN_eV": 0.21, "reference_sites_in_r²SCAN": [{"share": 0.5, "neighbours": "4 Zr at 2.15 to 2.27 Å", "Bader_charge_e": -1.36, "shift_from_the_mean_eV": 0.22}, {"is_this_atom's": true, "share": 0.5, "neighbours": "3 Zr at 2.05 to 2.16 Å", "Bader_charge_e": -1.3, "shift_from_the_mean_eV": -0.22}]}], "structure_in_r²SCAN": {"shape": "One H lies between the sites, with 1 O at 0.98 Å. One O lies 0.95 Å from a 3-fold site of O, with 1 O at 1.49 Å and 2 Zr at 2.17 to 2.24 Å. Those two atoms are 3.49 Å apart. The site of O that holds O and O is of kind 2 of 2, which has 3 Zr at 2.05 to 2.16 Å in the perfect crystal.", "largest_force_eV_per_Å": 0.03, "nearest_and_most_shifted_atoms": {"columns": "atom, x, y and z (Å from the defect's middle), Bader charge (e), and initial-state shift (eV; O 1s and Zr 3d) from its own site in the perfect crystal, or for one of the defect's own atoms from its reference", "rows": ["O1 -0.306 -1.116 1.305 -0.71 +2.11", "H2 0.306 1.117 -1.305 +0.64 –", "O3 0.013 0.345 -0.781 -1.35 +1.51", "O4 -0.834 -0.380 2.490 -0.72 +2.69", "O5 -0.697 2.675 -1.507 -1.31 +0.20", "Zr6 0.660 0.824 1.388 +2.66 +0.41", "Zr7 -2.326 -1.903 1.850 +2.67 +0.42", "O8 1.701 2.300 0.208 -1.36 +0.31", "O9 2.111 2.200 -2.413 -1.36 +0.16", "Zr10 -2.026 1.217 -0.785 +2.65 +0.33", "O11 -1.224 -3.541 1.199 -1.28 +0.02", "O12 0.323 -0.841 -3.153 -1.30 +0.11", "O13 2.184 -0.387 0.400 -1.35 +0.15", "Zr14 1.096 -1.519 -1.231 +2.67 +0.39", "O15 1.694 -0.335 3.059 -1.35 +0.24", "Zr16 1.036 3.814 -1.200 +2.66 +0.16", "O17 2.122 -3.000 -2.400 -1.35 +0.32"]}, "primitive_cell_Å": ["5.1534 0.0000 -0.0098", "0.0000 5.2249 0.0000", "-0.8617 0.0000 5.2606"], "supercell_matrix": [[-1, -2, -1], [1, -2, 1], [-2, 1, 1]], "nearest_image_Å": 12.5}, "run_times": ["r²SCAN relaxation in VASP, with core levels and a triplet's single point (146 atoms): 3,980 s on 16 vCPUs (AMD EPYC).", "r²SCAN relaxation of the perfect cell in VASP, with core levels and Bader charges (144 atoms): 405 s on 16 vCPUs (AMD EPYC).", "r²SCAN single point in VASP, and its Bader charges in critic2, 2 runs (144 to 146 atoms): 199 to 312 s each on 16 vCPUs (AMD EPYC).", "r²SCAN single points without a core hole and with each, in VASP, from a semilocal warm-up, 3 runs (144 to 146 atoms): 577 to 929 s each on 16 vCPUs (AMD EPYC).", "HSE06 single point without a core hole, in VASP, from a semilocal warm-up, 2 runs (144 to 146 atoms): 993 to 1,351 s each on 16 vCPUs (AMD EPYC).", "HSE06 single point with a core hole, in VASP, from a semilocal warm-up, 6 runs (144 to 146 atoms): 757 to 1,271 s each on 16 vCPUs (AMD EPYC, Intel Xeon).", "PBEsol single points without a core hole and with each, in VASP, from a semilocal warm-up, 3 runs (144 to 146 atoms): 239 to 523 s each on 16 vCPUs (AMD EPYC).", "PBEsol single point without a core hole, in VASP, from a semilocal warm-up (144 atoms): 140 s on 16 vCPUs (AMD EPYC)."]}